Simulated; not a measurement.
{"material": "amorphous SiO₂/largely crystalline HfO₂ with an oxide layer of 50% La and 50% Zr", "family": "dipole layers between amorphous silica and largely crystalline hafnia", "design": {"dopant": "Zr", "codopant": "La", "share": 50}, "added_cations_1e14_per_cm2": {"La": 3.63, "Zr": 3.63}, "method": "Learned potentials made this structure. NEP89 quenched the two films, and PET-MAD relaxed them, and then, with every mass set to 25 u, melted the middle of the stack at 5000 K, held it at 3200 K for 4.5 ps, cooled it to 1400 K in 9 ps and then to 100 K, and relaxed it. r²SCAN at 500 eV (PAW, Γ point, dipole correction) then relaxed it for up to 12 steps, towards 0.12 eV/Å. Atoms tagged 0 stayed where the potentials put them, and those tagged 2 moved as one body. The undoped stacks' and crystalline oxides' values were calculated beforehand in the DFT code, with the same PAW files. A threshold shift is the vacuum step of a blank, which is the same stack with a layer of HfO₂, less this stack's.", "check_against_measurements": "This method missed its check: for six elements, differences between mean shifts were 0.32 V off, where 0.25 was allowed and predicting no change gives 0.44. That supports a large change's direction, and not its size. The other quantities are unchecked. No measured shift was compared for Zr.", "limits": "There is no silicon channel, gate metal or fixed charge, and the layer was put at the interface by hand. The potentials have no explicit long-range electrostatics. PET-MAD's energies favour large dipoles more than r²SCAN's do, so it probably exaggerates differences between layers. The slab's free faces can set its gap. The melt's height is fixed by an assumed volume for each oxide, which the added thickness mostly repeats.", "note": "This is one small glass. Its step scatters from glass to glass by 0.6 to 1.2 V, depending on the layer, so only the mean of many is a prediction. A state's shares are as the DFT code divides it among the atoms, and another division would give other shares.", "zero_of_the_shifts": "The blank only adds HfO₂ to HfO₂, which should shift nothing, yet its vacuum step lies 0.26 ± 0.05 V from that of the stack with no layer, for an unknown cause. So the zero of these shifts is unsure by about that much, and those from the blank were mostly more negative than the measured ones.", "threshold_shift_of_all_cells_V": {"mean": -0.437, "standard_error": 0.067, "cells": 128, "mean_from_the_stack_with_no_layer": -0.173}, "r2SCAN": {"vacuum_step_hafnia_less_silica_eV": -0.469, "slab_gap_eV": 3.702, "highest_filled_state_shares": {"O": 0.96, "Si": 0.0, "Hf": 0.04, "La": 0.0, "Zr": 0.0}, "lowest_empty_state_shares": {"O": 0.43, "Si": 0.01, "Hf": 0.29, "La": 0.15, "Zr": 0.12}, "threshold_shift_V": -1.124, "largest_force_left_eV_per_angstrom": 0.081, "dopants": {"La": {"effective_coordination_number": 5.44, "oxygen_bond_angstrom": 2.435, "share_of_its_oxygens_on_Si": 0.39, "share_of_its_oxygens_on_Hf": 0.65}, "Zr": {"effective_coordination_number": 5.0, "oxygen_bond_angstrom": 2.044, "share_of_its_oxygens_on_Si": 0.33, "share_of_its_oxygens_on_Hf": 0.61}}, "Si_O_Si_bridges": 42, "oxygens_on_one_Si": 12, "O_O_bonds": 0}, "structure_from_the_learned_potentials": {"cell_angstrom": [10.5, 10.5, 29.0], "elements": "O O O Si O Si O Si O O O Si Si O Si O Si O O Si O O O Si Si O O O Si Si O Si O Si O Si O Si O Si O O Si O Si O O O O Si O O O O O O O O O O Si O Si O Si O O O O O Si O O O O O Hf O Hf Hf Hf Hf O O O O Hf O O Hf O O Hf O O Hf O O Hf O O O Hf O O O O Hf O Hf Hf O O O Hf O Hf O Hf O Hf O O Hf O O O O O O O O O O Hf Hf O Hf O Hf O O Hf O La Zr La O La O Zr O Zr O O O O La O O Zr O O O O O", "tags": "0001011001011100000101101101110001101010100110110100101011000011010100011111211122112121222222122211211121212212221112121112222121121121221221121111111111111111111111", "positions_angstrom": [[5.747, 2.725, 7.544], [1.735, 3.892, 5.576], [0.318, 4.396, 7.722], [6.485, 2.877, 8.944], [6.294, 5.914, 7.404], [4.874, 2.325, 11.32], [1.613, 3.918, 10.107], [0.259, 4.372, 6.095], [9.318, 0.576, 5.314], [9.417, 4.156, 13.236], [5.131, 6.697, 5.309], [7.252, 7.975, 13.946], [0.554, 4.858, 9.299], [4.872, 0.785, 10.869], [8.843, 1.992, 5.974], [10.344, 5.91, 5.692], [7.461, 5.685, 8.506], [9.013, 8.357, 5.954], [1.593, 8.544, 7.678], [5.776, 9.946, 11.114], [6.5, 4.325, 5.354], [5.548, 8.997, 9.807], [0.313, 1.676, 14.666], [5.953, 2.95, 5.955], [1.493, 7.962, 9.196], [7.229, 7.559, 12.333], [3.918, 0.04, 8.541], [9.783, 4.693, 10.38], [8.97, 4.059, 11.658], [4.204, 8.938, 8.898], [9.634, 3.344, 5.484], [9.035, 6.769, 6.156], [1.346, 0.962, 8.346], [2.16, 3.853, 11.658], [7.607, 4.938, 11.785], [6.416, 5.857, 5.775], [0.496, 8.773, 10.146], [2.049, 9.017, 6.196], [7.281, 1.529, 9.28], [10.226, 0.905, 8.377], [7.054, 6.493, 9.855], [4.352, 7.884, 7.647], [3.193, 3.701, 6.304], [1.101, 6.384, 9.218], [6.725, 6.294, 11.438], [0.735, 9.336, 5.338], [3.0, 8.282, 9.817], [5.299, 5.862, 12.032], [9.304, 1.963, 7.543], [8.221, 1.166, 10.546], [8.743, 6.346, 7.729], [9.842, 10.011, 7.65], [3.023, 1.906, 14.609], [4.4, 3.028, 5.391], [7.352, 10.479, 11.26], [3.531, 5.275, 6.785], [5.5, 3.249, 10.155], [3.402, 2.852, 11.549], [7.236, 1.981, 5.639], [2.794, 10.474, 6.303], [9.833, 9.723, 6.05], [7.792, 6.409, 5.201], [1.685, 1.679, 13.709], [8.496, 2.503, 11.448], [3.943, 6.858, 6.411], [9.711, 0.823, 9.94], [7.516, 4.09, 8.824], [2.366, 5.288, 12.301], [2.828, 7.73, 5.598], [3.059, 2.506, 7.426], [2.815, 0.906, 7.656], [5.645, 2.34, 12.735], [5.892, 7.463, 14.781], [7.583, 8.674, 18.044], [3.718, 2.429, 17.746], [2.02, 8.062, 20.074], [0.499, 5.7, 23.369], [10.086, 9.252, 15.882], [0.371, 6.689, 19.661], [2.411, 8.956, 18.419], [2.25, 8.364, 22.264], [7.498, 5.701, 23.369], [1.71, 3.983, 15.814], [5.664, 10.439, 16.382], [7.499, 6.953, 21.785], [8.568, 0.5, 16.81], [9.248, 8.364, 22.267], [7.225, 3.107, 18.036], [7.496, 4.229, 21.981], [5.745, 3.113, 22.271], [0.497, 9.479, 21.981], [9.247, 4.553, 23.796], [7.5, 0.448, 23.375], [7.496, 1.702, 21.793], [0.866, 7.565, 17.834], [0.498, 0.447, 23.375], [5.753, 9.801, 23.796], [2.248, 4.551, 23.799], [1.713, 5.761, 16.916], [4.218, 8.093, 17.454], [7.501, 9.482, 21.978], [5.492, 2.604, 15.562], [5.6, 9.424, 18.24], [2.404, 2.685, 20.136], [5.743, 1.745, 23.748], [6.25, 0.806, 18.702], [2.246, 6.993, 23.737], [8.147, 4.776, 17.511], [5.748, 6.996, 23.739], [3.997, 5.7, 23.367], [7.501, 7.278, 19.569], [3.995, 4.227, 21.979], [9.246, 9.799, 23.799], [9.25, 1.743, 23.748], [10.375, 3.768, 14.995], [9.366, 8.239, 19.959], [5.303, 6.329, 16.478], [2.246, 1.741, 23.75], [9.476, 9.667, 18.045], [5.746, 4.555, 23.793], [4.108, 1.806, 19.589], [5.887, 8.406, 20.037], [9.014, 5.902, 18.976], [2.246, 3.11, 22.274], [0.498, 6.952, 21.784], [3.998, 6.953, 21.784], [2.251, 9.798, 23.794], [1.099, 5.081, 18.754], [9.25, 6.994, 23.741], [6.493, 6.12, 18.202], [3.813, 10.308, 19.035], [0.498, 1.7, 21.792], [4.557, 5.09, 14.871], [7.034, 5.207, 15.946], [9.246, 3.112, 22.273], [6.833, 1.564, 16.7], [3.995, 1.701, 21.792], [5.751, 8.364, 22.265], [9.053, 0.626, 19.328], [4.0, 0.448, 23.374], [4.003, 9.48, 21.981], [9.152, 3.168, 20.126], [7.575, 1.97, 19.775], [0.498, 4.227, 21.982], [6.542, 4.115, 13.918], [0.666, 9.537, 11.982], [3.59, 6.83, 13.3], [10.344, 5.723, 15.813], [5.157, 0.42, 14.136], [3.683, 5.266, 17.186], [9.013, 0.25, 14.719], [5.715, 2.85, 20.207], [0.093, 7.579, 14.909], [1.013, 7.985, 13.125], [7.722, 1.787, 14.781], [2.117, 7.079, 15.413], [7.352, 9.585, 14.22], [0.481, 2.277, 19.117], [0.952, 10.319, 18.266], [1.954, 0.361, 12.812], [3.7, 3.39, 16.036], [9.648, 10.254, 12.865], [9.43, 3.435, 16.659], [8.643, 7.303, 14.422], [1.269, 2.989, 12.78], [5.14, 9.301, 12.455]]}, "structure_after_r2SCAN": {"cell_angstrom": [10.5, 10.5, 29.0], "elements": "O O O Si O Si O Si O O O Si Si O Si O Si O O Si O O O Si Si O O O Si Si O Si O Si O Si O Si O Si O O Si O Si O O O O Si O O O O O O O O O O Si O Si O Si O O O O O Si O O O O O Hf O Hf Hf Hf Hf O O O O Hf O O Hf O O Hf O O Hf O O Hf O O O Hf O O O O Hf O Hf Hf O O O Hf O Hf O Hf O Hf O O Hf O O O O O O O O O O Hf Hf O Hf O Hf O O Hf O La Zr La O La O Zr O Zr O O O O La O O Zr O O O O O", "tags": "0001011001011100000101101101110001101010100110110100101011000011010100011111211122112121222222122211211121212212221112121112222121121121221221121111111111111111111111", "positions_angstrom": [[5.747, 2.725, 7.544], [1.735, 3.892, 5.576], [0.318, 4.396, 7.722], [6.501, 2.869, 8.933], [6.294, 5.914, 7.404], [4.912, 2.355, 11.299], [1.706, 3.941, 10.078], [0.259, 4.372, 6.095], [9.318, 0.576, 5.314], [9.52, 4.247, 13.14], [5.131, 6.697, 5.309], [7.455, 8.103, 13.846], [0.634, 4.862, 9.268], [4.832, 0.788, 10.916], [8.843, 1.992, 5.974], [10.344, 5.91, 5.692], [7.461, 5.685, 8.506], [9.013, 8.357, 5.954], [1.593, 8.544, 7.678], [5.773, 9.956, 11.088], [6.5, 4.325, 5.354], [5.567, 9.026, 9.768], [0.506, 1.746, 14.573], [5.953, 2.95, 5.955], [1.507, 7.962, 9.189], [7.392, 7.645, 12.244], [3.918, 0.04, 8.541], [9.859, 4.707, 10.302], [9.059, 4.105, 11.585], [4.209, 8.944, 8.888], [9.634, 3.344, 5.484], [9.035, 6.769, 6.156], [1.346, 0.962, 8.346], [2.272, 3.998, 11.623], [7.718, 5.012, 11.667], [6.416, 5.857, 5.775], [0.463, 8.762, 10.083], [2.049, 9.017, 6.196], [7.303, 1.535, 9.293], [10.226, 0.905, 8.377], [7.099, 6.577, 9.795], [4.352, 7.884, 7.647], [3.193, 3.701, 6.304], [1.183, 6.38, 9.172], [6.849, 6.383, 11.382], [0.735, 9.336, 5.338], [3.004, 8.315, 9.818], [5.429, 5.951, 11.954], [9.304, 1.963, 7.543], [8.247, 1.183, 10.569], [8.743, 6.346, 7.729], [9.842, 10.011, 7.65], [3.203, 1.949, 14.475], [4.4, 3.028, 5.391], [7.332, 10.512, 11.255], [3.531, 5.275, 6.785], [5.458, 3.244, 10.078], [3.482, 2.954, 11.608], [7.236, 1.981, 5.639], [2.794, 10.474, 6.303], [9.833, 9.723, 6.05], [7.792, 6.409, 5.201], [1.846, 1.793, 13.593], [8.557, 2.555, 11.403], [3.943, 6.858, 6.411], [9.726, 0.817, 9.934], [7.516, 4.09, 8.824], [2.478, 5.471, 12.152], [2.828, 7.73, 5.598], [3.059, 2.506, 7.426], [2.815, 0.906, 7.656], [5.807, 2.386, 12.624], [6.122, 7.58, 14.685], [7.824, 8.817, 17.812], [4.017, 2.579, 17.519], [2.289, 8.268, 19.82], [0.788, 5.923, 23.109], [10.301, 9.419, 15.714], [0.658, 6.887, 19.426], [2.669, 9.138, 18.159], [2.539, 8.587, 22.005], [7.787, 5.924, 23.109], [1.942, 4.096, 15.629], [5.866, 10.581, 16.202], [7.789, 7.176, 21.526], [8.726, 0.628, 16.634], [9.537, 8.587, 22.008], [7.485, 3.268, 17.784], [7.786, 4.452, 21.722], [6.035, 3.336, 22.012], [0.787, 9.702, 21.722], [9.536, 4.776, 23.537], [7.789, 0.671, 23.115], [7.785, 1.925, 21.534], [1.169, 7.699, 17.572], [0.788, 0.67, 23.116], [6.042, 10.024, 23.537], [2.538, 4.774, 23.539], [1.972, 5.868, 16.731], [4.492, 8.217, 17.246], [7.79, 9.705, 21.718], [5.681, 2.661, 15.33], [5.846, 9.577, 18.044], [2.697, 2.877, 19.879], [6.032, 1.968, 23.488], [6.489, 0.968, 18.52], [2.536, 7.216, 23.477], [8.481, 4.917, 17.32], [6.037, 7.219, 23.479], [4.286, 5.923, 23.108], [7.777, 7.444, 19.336], [4.284, 4.45, 21.719], [9.535, 10.022, 23.54], [9.539, 1.966, 23.488], [10.593, 3.874, 14.855], [9.649, 8.448, 19.697], [5.57, 6.429, 16.358], [2.535, 1.964, 23.49], [9.71, 9.842, 17.868], [6.035, 4.778, 23.534], [4.407, 1.975, 19.367], [6.168, 8.584, 19.817], [9.31, 6.118, 18.738], [2.535, 3.333, 22.014], [0.787, 7.175, 21.524], [4.288, 7.176, 21.524], [2.54, 10.021, 23.535], [1.364, 5.246, 18.562], [9.54, 7.217, 23.481], [6.771, 6.23, 18.04], [4.064, 10.47, 18.8], [0.787, 1.923, 21.532], [4.805, 5.184, 14.738], [7.33, 5.313, 15.777], [9.535, 3.335, 22.013], [7.025, 1.721, 16.525], [4.284, 1.924, 21.532], [6.04, 8.587, 22.005], [9.321, 0.818, 19.116], [4.29, 0.671, 23.115], [4.292, 9.703, 21.721], [9.414, 3.393, 19.847], [7.855, 2.174, 19.531], [0.787, 4.45, 21.722], [6.76, 4.181, 13.796], [0.738, 9.715, 11.824], [3.769, 7.011, 13.168], [10.545, 5.823, 15.656], [5.272, 0.492, 14.028], [3.921, 5.386, 17.023], [9.198, 0.405, 14.578], [5.996, 3.06, 19.953], [0.301, 7.725, 14.798], [1.136, 8.225, 13.017], [8.003, 2.012, 14.655], [2.34, 7.171, 15.186], [7.532, 9.718, 14.079], [0.766, 2.452, 18.863], [1.198, 10.482, 18.008], [2.053, 0.555, 12.586], [3.923, 3.521, 15.82], [9.732, 10.501, 12.658], [9.797, 3.522, 16.601], [8.863, 7.458, 14.297], [1.398, 3.2, 12.812], [5.154, 9.244, 12.402]]}, "run_times": ["melt and quench of 2 cells with the learned potential PET-MAD, 64 runs (166 atoms): 2,901 to 5,282 s each on 4 vCPUs (AMD EPYC, Intel Xeon).", "r²SCAN relaxation, 128 runs (166 atoms): 140 to 1,942 s each on 16 vCPUs (AMD EPYC, Intel Xeon).", "HSE06 single point, 4 runs (166 atoms): 425 to 568 s each on 16 vCPUs (AMD EPYC)."]}